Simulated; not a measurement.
{"formula": "C6H6N4O3Pb", "space_group": "P-1", "property": "point defect", "of": {"defect": "C vacancy", "site": ["C", "2i", 0.1636, 0.9075, 0.6363]}, "method": {"name": "DD-RSH-CAM supercell at one k-point, with the atoms held where r²SCAN+rVV10 left them after a search in PBEsol, and corrected for its size", "program": "VASP 6.6.1, with our DFT code for the band gap and the permittivities, and pydefect 0.10.1 for the correction"}, "notes": ["VASP then ran DD-RSH-CAM on three of the defect's structures and on the perfect cell, with the atoms held. Those are the states that were stable in r²SCAN or might become so, and the hybrid hasn't tested any other charge. The valence-band top is the perfect cell's highest level, moved by r²SCAN's step from its k-point to the true top, and the gap of 5.0 eV is DD-RSH-CAM's by our DFT code. These values leave out spin–orbit coupling, which hardly changes the ground state's gap. DD-RSH-CAM's share of exact exchange falls from 100% at short range to 29% at long range, which is the inverse of the crystal's electronic permittivity, and is half way between at 0.4 Å.", "Only the nearest neighbours are listed, so longer bonds may be left out.", "In our tests on nine oxides of Zn, Cd or main-group metals, DD-RSH-CAM's gap was always wider than the measured one, by 0.7 eV on average. So this gap may be too wide, and levels may lie nearer one edge or both than is given.", "The remaining notes are on the crystal's structure and ground state.", "r²SCAN makes azides too stable beside N₂. So an azide can seem stable though the real one would release energy by giving off N₂.", "The gap in r²SCAN+rVV10 is typically 20 to 30% too narrow, by our tests."], "caution": "Some of these results are doubtful; see the notes after them.", "values": {"host_band_gap_eV": 5.04, "stable_charges": [0], "transition_levels": []}, "structure": {"cell": {"a": 6.864, "b": 7.92, "c": 8.559, "alpha": 87.19, "beta": 70.17, "gamma": 69.75}, "sites": [["Pb", "2i", 0.0627, 0.4114, 0.2236], ["C", "2i", 0.1636, 0.9075, 0.6363], ["C", "2i", 0.1626, 0.2216, 0.6051], ["C", "2i", 0.2291, 0.0339, 0.5339], ["C", "2i", 0.3257, 0.6893, 0.4183], ["C", "2i", 0.3478, 0.9822, 0.3655], ["C", "2i", 0.3972, 0.807, 0.3069], ["O", "2i", 0.0701, 0.2532, 0.7622], ["O", "2i", 0.1926, 0.343, 0.51], ["O", "2i", 0.2069, 0.1053, 0.017], ["N", "2i", 0.2088, 0.7389, 0.58], ["N", "2i", 0.21, 0.5351, 0.9174], ["N", "2i", 0.3157, 0.6284, 0.9093], ["N", "2i", 0.4226, 0.7165, 0.9025], ["H", "2i", 0.0662, 0.9442, 0.7672], ["H", "2i", 0.1612, 0.1453, 0.9207], ["H", "2i", 0.2842, 0.9754, -0.0049], ["H", "2i", 0.3615, 0.5504, 0.379], ["H", "2i", 0.4036, 0.0774, 0.283], ["H", "2i", 0.4917, 0.7609, 0.1775]], "relaxed_in": "r²SCAN+rVV10", "starting_structure": "a measured one from the Crystallography Open Database"}, "ground_state": {"method": "r²SCAN+rVV10", "program": "our DFT code", "energy_above_hull_meV_per_atom": 235, "magnetic_order": "none"}, "notes_on_the_results": {"notes": ["Charges from +2 to −2 were calculated, in a supercell of 120 atoms whose images lie 10.6 Å apart. There, at one mean-value k-point, away from Γ, VASP relaxed ten defect structures with PBEsol, and then, with r²SCAN+rVV10, the best at each charge that the defect held. A relaxation stops, often at its first step in the second functional, once it is predicted to gain under 4 meV more in the first or 8 meV in the second, and that gain is counted. One that runs out of steps may have up to 50 meV left. The size correction (after Kumagai and Oba) uses a static permittivity of 6.1 to 11.1 by axis. Of three sites it is on the one that is lowest at a charge of 0, by 0.92 and 3.55 eV in PBEsol. Its other charges were started only there, and on another site its levels may differ. Of the six sites that C has, only three were calculated.", "The defect is neutral at every Fermi level, with no level found in the gap. No positive state was found to be stable in the gap. No negative state was found to be stable in the gap (though the crossing (0/−2) lies only 0.10 eV inside the conduction band).", "Counting from the valence-band top, the study from r²SCAN+rVV10's energies, in HSE06's gap of 3.6 eV, has no level in the gap.", "At a charge of 0, one H atom nearby moves 1.4 Å towards the site, and then has 1 C at 1.08 Å, and 3 atoms have between them formed 1 H–N bond of 1.02 Å and 1 C–N bond of 1.38 Å.", "At a charge of −2, DD-RSH-CAM leaves a force of 0.9 eV/Å, net of any in the perfect cell, on an atom of a localised state that misses being stable by 0.19 eV, so that state might gain up to some tenths of an eV by relaxing."], "on_the_method": {"known_error": "This sort of defect wasn't checked systematically, but donors' levels deeper than 0.1 eV were 0.4 eV from measured ones on average, and anion vacancies' 0.2 eV."}}, "run_times": {"this_property": ["Our DFT code, r²SCAN DFPT permittivity and Born charges with their ground state (40 atoms, 48 k-points, further k-points of its own for the field's response): 56 s on 16 vCPUs (Intel Xeon).", "Our DFT code, RPA@r²SCAN dielectric matrix at one q-point with its ground state (40 atoms, 2 k-points, 1,708 empty bands, 150 eV screening cutoff): 29 s on 16 vCPUs (AMD EPYC).", "Our DFT code, DD-RSH-CAM single point (40 atoms, 36 k-points): 2.3 min on 32 vCPUs (Intel Xeon).", "Our DFT code, DD-RSH-CAM's screened stand-in single point with band energies (40 atoms, 36 k-points, bands at 3 k-points): 3.9 min on 32 vCPUs (Intel Xeon).", "Our DFT code, r²SCAN single point, 2 runs (40 atoms): 8 s (36 k-points) and 19 s (120 k-points) on 16 vCPUs (AMD EPYC).", "Our DFT code, r²SCAN single point with band energies, 4 runs (40 atoms): from 12 s (36 k-points, bands at 30 k-points) to 23 s (60 k-points, bands at 4 k-points) on 16 vCPUs (AMD EPYC), summing to 77 s.", "Our DFT code, HSE06 single point with band energies (40 atoms, 36 k-points, bands at 3 k-points): 2.5 min on 32 vCPUs (Intel Xeon).", "Our DFT code, r²SCAN DFPT Γ-point phonons, permittivity and Born charges with their ground state (40 atoms, 48 k-points, further k-points of its own for the field's response): 4.3 min on 16 vCPUs (Intel Xeon).", "pydefect, finite-size charge corrections, 11 runs: 2 to 5 s each on 4 vCPUs, summing to 30 s.", "Its runs, timed or not, include those on the perfect crystal, and the semilocal search for the defect's structures."]}}